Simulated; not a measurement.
{"formula": "K2UO4", "space_group": "I4/mmm", "property": "point defect", "of": {"defect": "interstitial H"}, "method": {"name": "HSE06 supercell at one k-point, with the atoms held where r²SCAN left them after a search in PBEsol, and corrected for its size", "program": "VASP 6.6.1, with our DFT code for the band gap and the permittivities, and pydefect 0.10.1 for the correction"}, "notes": ["Charges from +1 to −1 were calculated, in a supercell of 49 atoms whose images lie 9.5 Å apart. There, at one mean-value k-point, away from Γ, VASP relaxed 13 defect structures with PBEsol, and then, with r²SCAN, the best at each charge that the defect held. A relaxation stops, often at its first step in the second functional, once it is predicted to gain under 4 meV more in the first or 8 meV in the second, and that gain is counted. One that runs out of steps may have up to 50 meV left. The size correction (after Kumagai and Oba) uses a static permittivity of 6.1 to 14.8 by axis.", "Only its likeliest places were calculated, so a lower one may have been missed. Only the nearest neighbours are listed, so longer bonds may be left out.", "The remaining notes are on the crystal's structure and ground state.", "Where empty 5f levels set the gap, that in r²SCAN can be far narrower than a hybrid functional's, and we haven't tested it against measurement.", "With spin–orbit coupling a gap in r²SCAN is usually too narrow, so it needn't be nearer the real one than the gap without."], "caution": "Some of these results are doubtful; see the notes after them.", "values": {"host_band_gap_eV": 3.92, "stable_charges": [1, 0], "transition_levels": [{"charges": "+1/0", "above_valence_band_eV": 2.37, "below_conduction_band_eV": 1.54}]}, "structure": {"cell": {"a": 4.34, "c": 13.2}, "sites": [["K", "4e", 0, 0, 0.3491], ["U", "2a", 0, 0, 0], ["O", "4c", 0, 0.5, 0], ["O", "4e", 0, 0, 0.146]], "relaxed_in": "r²SCAN", "starting_structure": "a measured one from the Crystallography Open Database"}, "ground_state": {"method": "r²SCAN", "program": "our DFT code", "energy_above_hull_meV_per_atom": 0, "magnetic_order": "none"}, "notes_on_the_results": {"notes": ["VASP then ran HSE06 on two of the defect's structures and on the perfect cell, with the atoms held. Those are the states that were stable in r²SCAN or might become so, and the hybrid hasn't tested any other charge. The valence-band top is the perfect cell's highest level, moved by r²SCAN's step from its k-point to the true top, and the gap of 3.9 eV is HSE06's by our DFT code. These values leave out spin–orbit coupling, which narrows the ground state's gap by 0.57 eV.", "As the Fermi level rises through the gap, the defect's charge goes from +1 to 0. (+1/0) lies 2.37 eV above the valence-band top and 1.54 eV below the conduction-band bottom. No negative state was found to be stable in the gap.", "Counting from the valence-band top, the study from r²SCAN's energies, in the same gap, has (+1/0) at 2.45 eV.", "At a charge of +1, it has 1 O at 0.98 Å. At a charge of 0, with one unpaired electron and 88% of the atoms' spin on one U, it has 1 O at 0.97 Å.", "Much of the conduction-band bottom lies on U, whose 5f levels r²SCAN misplaces, so the defect's levels are less sure than usual.", "HSE06 often makes so wide a gap too narrow, by a few tenths of an eV or, in the widest, by over 2 eV, so levels may lie further from one edge or both than is given, and one just inside the true gap may be missed."], "on_the_method": {"known_error": "This sort of defect wasn't checked systematically, but donors' levels deeper than 0.1 eV were 0.3 eV from measured ones on average, and anion vacancies' 0.5 eV."}}, "run_times": {"this_property": ["Our DFT code, r²SCAN single point (7 atoms, 72 k-points): 5 s on 4 vCPUs (AMD EPYC).", "Our DFT code, HSE06 single point (7 atoms, 72 k-points): 16 s on 16 vCPUs (AMD EPYC).", "Our DFT code, r²SCAN single point with band energies (7 atoms, 147 k-points, bands at 4 k-points): 8 s on 4 vCPUs (AMD EPYC).", "Our DFT code, r²SCAN DFPT Γ-point phonons, permittivity and Born charges with their ground state (7 atoms, 147 k-points, 256-point k-mesh for the field's response in a reduced basis, 576-point k-mesh for the sum of the electric susceptibility): 1.9 min on 16 vCPUs (AMD EPYC).", "pydefect, finite-size charge corrections, 14 runs: 2 to 3 s each on 4 vCPUs (AMD EPYC), summing to 37 s.", "Its runs, timed or not, include those on the perfect crystal, and the semilocal search for the defect's structures."]}}